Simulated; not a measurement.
{"series": "Capture at the (+1/0) level of Hg on a group-IV site, in several hosts", "what_changes": "the host", "about": "These values are gathered from the members' own records, and the series may have further members that aren't given here. A pair of members is compared in the methods that have both. The methods disagree on it if two put it in opposite orders, each by more than any stated margin, and it's otherwise too close to tell if one is within that margin. Signs are counted likewise. A percentage is null where the mean size is within the margin. Agreement between methods doesn't show that they're right.", "quantities": [{"quantity": "the level above the valence band, in eV", "methods_and_checks": ["DFT, in supercells of 120 to 224 sites, with the screened hybrid HSE06, r²SCAN with 1/ε∞ of exact exchange (DD-r²SCAN), the middle-range hybrid HISS and plain r²SCAN. Each has its own band edges and its own curves, along the line between the two charges' minima. A small v is a vacancy. HSE06's levels passed their lab check, missing 55 measured ones, mostly in Si, Ge and GaN, by 0.13 eV on average (10% of the gap), while HISS's and r²SCAN's failed it. HSE06's differences within a host missed by 0.14 eV, nearly their own mean size, its only three in oxides were about 0.4 eV too shallow, and no gate oxide or silicon nitride was checked."], "members": [{"member": "Hg_Si in SiGe, ordered as zinc blende (the real alloy is random)", "note": "Its own record has further notes. It's outside the gap in r²SCAN.", "HSE06": 0.07, "DD-r²SCAN": 0.06, "HISS": 0.16, "r²SCAN": -0.13}, {"member": "Hg_Si in 4H-SiC", "note": "It lies on the hexagonal site of Si.", "HSE06": 0.53, "DD-r²SCAN": 0.71, "HISS": 0.79, "r²SCAN": 0.27}, {"member": "Hg_C in diamond", "note": "Its own record has further notes.", "HSE06": 1.7, "DD-r²SCAN": 1.91, "HISS": 2.04, "r²SCAN": 1.32}], "agreement": {"margin": 0.03, "all methods": {"on_each_member's_sign": {"agree": 2, "disagree": 1}, "on_each_pair's_order": {"agree": 3, "disagree": 0}}, "DD-r²SCAN against HSE06": {"on_each_member's_sign": {"agree": 3, "disagree": 0}, "on_each_pair's_order": {"agree": 3, "disagree": 0}, "mean_difference": 0.127, "mean_absolute_difference_as_percent_of_the_mean_size": 17.4, "mean_absolute_difference_in_changes_between_members_as_percent_of_their_mean_size": 13.5}, "HISS against HSE06": {"on_each_member's_sign": {"agree": 3, "disagree": 0}, "on_each_pair's_order": {"agree": 3, "disagree": 0}, "mean_difference": 0.23, "mean_absolute_difference_as_percent_of_the_mean_size": 30.0, "mean_absolute_difference_in_changes_between_members_as_percent_of_their_mean_size": 15.3}, "r²SCAN against HSE06": {"on_each_member's_sign": {"agree": 2, "disagree": 1}, "on_each_pair's_order": {"agree": 3, "disagree": 0}, "mean_difference": -0.28, "mean_absolute_difference_as_percent_of_the_mean_size": 36.5, "mean_absolute_difference_in_changes_between_members_as_percent_of_their_mean_size": 11.0}}}, {"quantity": "the mean of the two charges' relaxation energies, in eV", "methods_and_checks": ["DFT, in supercells of 120 to 224 sites, with the screened hybrid HSE06, r²SCAN with 1/ε∞ of exact exchange (DD-r²SCAN), the middle-range hybrid HISS and plain r²SCAN. Each has its own band edges and its own curves, along the line between the two charges' minima. A small v is a vacancy. These missed their lab check: 20 in HSE06, mostly in GaN, were too large by 0.17 eV on average (53% of their mean), as an offset and not a factor, though changes within a host were good to 28%."], "members": [{"member": "Hg_Si in SiGe, ordered as zinc blende (the real alloy is random)", "note": "Its own record has further notes.", "HSE06": 0.08, "DD-r²SCAN": 0.07, "HISS": 0.14, "r²SCAN": 0.04}, {"member": "Hg_Si in 4H-SiC", "note": "It lies on the hexagonal site of Si.", "HSE06": 0.27, "DD-r²SCAN": 0.28, "HISS": 0.31}, {"member": "Hg_C in diamond", "note": "Its own record has further notes.", "HSE06": 0.14, "DD-r²SCAN": 0.15, "HISS": 0.16, "r²SCAN": 0.14}]}, {"quantity": "the classical barrier to capturing a hole, in eV, where the level is in the gap and the curves give one under 2.5", "methods_and_checks": ["DFT, in supercells of 120 to 224 sites, with the screened hybrid HSE06, r²SCAN with 1/ε∞ of exact exchange (DD-r²SCAN), the middle-range hybrid HISS and plain r²SCAN. Each has its own band edges and its own curves, along the line between the two charges' minima. A small v is a vacancy. These missed their lab check: half of 16 in HSE06 were 0.12 to 2.3 eV where the measured activation energy is under 0.09, so a high one doesn't show that the real capture is slow."], "members": [{"member": "Hg_Si in SiGe, ordered as zinc blende (the real alloy is random)", "note": "Its own record has further notes. HISS's rests on an extended curve.", "HSE06": 0.0, "DD-r²SCAN": 0.0, "HISS": 0.0}, {"member": "Hg_Si in 4H-SiC", "note": "It lies on the hexagonal site of Si.", "HSE06": 0.08, "r²SCAN": 0.0}, {"member": "Hg_C in diamond", "note": "Its own record has further notes. HSE06's is over 2.5."}]}]}